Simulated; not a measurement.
{"formula": "Tl3Pm2YSe6", "space_group": "C2/m", "property": "orbital make-up of the electronic states", "method": {"name": "r²SCAN+rVV10, with Löwdin's projections of the states", "program": "our DFT code", "known_error": "In our tests on 61 crystals, our DFT code and VASP agreed within 0.05 eV on a centre and 1 point on a share nine times in ten, but another choice of orbitals often changes a share by 10 to 60% of itself, and typically moves a centre by 0.1 eV, or by 0.3 for an early metal's d and 0.7 for a metal's p."}, "notes": ["Our DFT code projects the states on free atoms' orbitals, made orthogonal by Löwdin's method, and our own script averages over energy, so counts and shares are approximate.", "A shell's centre is the mean energy of the middle 80% of its filled states, over all its element's atoms, and its marks are the means around their 10% and 90% points. Its count includes its share of the bonds, so a formally empty shell has one too.", "Energies are from the valence-band top, and states are counted down to −17 eV. A shell may have gaps between its marks, so its centre is a mean and needn't be a level. Weight in a distant band can pull a mark far out, and the centre too.", "The shares of the highest filled and the lowest empty state are means over any states that are degenerate with them. Those within 0.3 eV can differ, since a flatter band nearby can outweigh that state.", "The rest of the states lies in shells that aren't named, such as most elements' outer s, or in no orbital, as between the atoms. Most metals' empty p shells aren't projected on, so their neighbours' counts and shares take in part of that weight.", "The d shells of Pm and Y are wide enough to take in part of the neighbours' states, so their weight in the filled states can be too high.", "These states are calculated without spin–orbit coupling, which would split Se 4p and Tl 6p.", "The remaining notes are on the crystal's structure and ground state.", "Pm is calculated as trivalent, with its 4f electrons held in the core, so their moment and levels are left out. Its PAW file is pslibrary's, regenerated with an added f projector that was set by agreement with VASP.", "The gap in r²SCAN+rVV10 is typically 20 to 30% too narrow, by our tests.", "The ground state's values with spin–orbit coupling are our DFT code's without it, plus the changes that VASP finds in r²SCAN, since our DFT code can't add it with our PAW files that hold 4f electrons in the core."], "values": {"filled_shells": {"Tl 6s": {"electrons_per_atom": 1.9, "centre_eV": -4.9, "lower_mark_eV": -6.2, "upper_mark_eV": -1.5}, "Tl 6p": {"electrons_per_atom": 0.9, "centre_eV": null, "lower_mark_eV": null, "upper_mark_eV": -2.1}, "Pm 5d": {"electrons_per_atom": 1.8, "centre_eV": null, "lower_mark_eV": null, "upper_mark_eV": -1.7}, "Y 4d": {"electrons_per_atom": 1.8, "centre_eV": null, "lower_mark_eV": null, "upper_mark_eV": -1.7}, "Se 4p": {"electrons_per_atom": 4.6, "centre_eV": -2.59, "lower_mark_eV": -4.2, "upper_mark_eV": -1.5}}, "shares_within_0.3_eV_of_the_valence_band_top_percent": {"Se 4p": 74, "Tl 6s": 21, "Tl 6p": 1, "Pm 5d": 1, "Y 4d": 1, "the rest": 2}, "shares_within_0.3_eV_of_the_conduction_band_bottom_percent": {"Pm 5d": 57, "Y 4d": 21, "Se 4p": 11, "Tl 6p": 2, "the rest": 9}, "shares_of_the_highest_filled_state_percent": {"Se 4p": 76, "Tl 6s": 22, "the rest": 1}, "shares_of_the_lowest_empty_state_percent": {"Pm 5d": 56, "Y 4d": 23, "Se 4p": 10, "the rest": 10}}, "structure": {"cell": {"a": 7.295, "b": 12.632, "c": 8.054, "beta": 107.57}, "sites": [["Tl", "2a", 0, 0, 0], ["Tl", "4g", 0, 0.3318, 0], ["Pm", "4h", 0, 0.1665, 0.5], ["Y", "2d", 0, 0.5, 0.5], ["Se", "4i", 0.2434, 0, 0.7114], ["Se", "8j", 0.2332, 0.3365, 0.7094]], "relaxed_in": "r²SCAN+rVV10", "starting_structure": "a calculated one from the Alexandria database"}, "ground_state": {"method": "r²SCAN+rVV10", "program": "our DFT code", "energy_above_hull_meV_per_atom": 2, "magnetic_order_without_4f_moments": "none"}, "notes_on_the_results": {"notes": ["Part of Tl 6p lies far down, among the s bands, which pull its lower mark down to −12.8 eV, and can pull its centre too, which comes out at −4.79 eV, so neither is given as a value.", "Part of Pm 5d lies far down, among the s bands, which pull its lower mark down to −11.1 eV, and can pull its centre too, which comes out at −3.48 eV, so neither is given as a value.", "Part of Y 4d lies far down, among the s bands, which pull its lower mark down to −11.4 eV, and can pull its centre too, which comes out at −3.48 eV, so neither is given as a value."]}, "run_times": {"this_property": ["Our DFT code, r²SCAN+rVV10 single point with density of states (12 atoms, 4×4×4 k-mesh, 648-point k-mesh for the density of states): 2.9 min on 16 vCPUs (Intel Xeon)."]}}